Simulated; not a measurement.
{"formula": "Fe3Pt", "space_group": "Pm-3m", "property": "magnetic ground state among collinear orders", "method": {"name": "r²SCAN", "program": "dft", "known_error": "On metals of V to Ni other than oxides and halides in our tests, it told rightly whether a magnet has a net moment or is an antiferromagnet in 82 of 96, made strong magnets' net moments 14% too large on average, and gave moments to 13 of 22 that have no magnetic order."}, "notes": ["The moments are spins alone, and a site's is that within a sphere whose radius is about 0.4 of its atom's shortest bond.", "The values with spin–orbit coupling rest on a further run, with no atom moved and the spins started along c. All the others leave it out.", "Moments that are too large can reverse the polarisation's sign, as they do in iron.", "A real form can lie above another if it is made at high pressure or temperature. DFT can also misrank two forms, as r²SCAN puts rutile above anatase, and hcp Co above bcc.", "r²SCAN puts the magnetic metals Cr, Fe and Co too low in energy beside many of their compounds, so one that has been made can seem unstable, most of all where that element is among its competing phases.", "In our tests r²SCAN made most magnetic metals' net moments too large, a few by over half. A weak moment can be several times too large, and even a large one may not be real."], "caution": "Some of these results are doubtful; see the notes after them.", "structure": {"cell": {"a": 3.746}, "sites": [["Fe", "3c", 0, 0.5, 0.5], ["Pt", "1a", 0, 0, 0]], "relaxed_in": "r²SCAN", "starting_structure": "a measured one from the Crystallography Open Database"}, "values": {"magnetic_order": "ferromagnetic", "kind_of_order_is_decided_in_this_method": true, "net_moment_μB_per_formula_unit": 9.36, "magnetisation_T": 2.08, "site_moments_μB": {"Fe": 3.11, "Pt": 0.38}, "spin_polarisation_at_fermi_level_percent": -77, "with_spin_orbit": {"sizes_of_spin_moments_μB": {"Fe": 3.11, "Pt": 0.38}, "net_spin_moment_μB_per_formula_unit": 9.37}, "without_it_on_the_same_k_points": {"sizes_of_spin_moments_μB": {"Fe": 3.12, "Pt": 0.38}, "net_spin_moment_μB_per_formula_unit": 9.39}, "list_of_orders": [{"order": "parallel spins", "energy_meV_per_magnetic_atom": 0}, {"order": "spins opposed in 1/3 of the Fe–Fe pairs at 2.65 Å and 1/3 at 3.74 Å", "energy_meV_per_magnetic_atom": 128}, {"order": "spins opposed in 1/4 of the Fe–Fe pairs at 2.65 Å and half at 3.74 Å", "energy_meV_per_magnetic_atom": 142}, {"order": "spins opposed in half of the Fe–Fe pairs at 2.65 Å and 2/3 at 3.74 Å", "energy_meV_per_magnetic_atom": 188}]}, "measured": ["The measured magnetic order is ferromagnetic, by neutron diffraction, on a powder (Li et al., National Science Review, 2022).", "The measured ordered moment of its Fe atoms is 2.7 μB (quoted by Paudyal et al., arXiv:cond-mat/0312215, 2003).", "A real order can be non-collinear, or repeat over a longer distance than any of the few arrangements that are calculated.", "An ordered moment that is measured by neutrons includes the orbital part, and in an antiferromagnet is lowered by zero-point fluctuations of the spins, while a calculated one is the spin within a sphere.", "Measured: ordered moment 2.7 μB (for Fe).", "Measured: ordered moment 0.5 μB (ordered fcc, for Pt).", "Measured: ordered moment 2.7 μB (Cu3Au type, for Fe, 4.2 K, atomically ordered).", "Measured: ordered moment 0.5 μB (Cu3Au type, for Pt, 4.2 K, atomically ordered).", "Measured: saturation moment per atom 2.2 μB (Cu3Au (L1_2) type, ordered, extrapolated to 0 K, magnetization).", "Measured: saturation moment per atom 2.24 μB (Cu3Au type, 0 K, ordered state)."], "ground_state": {"method": "r²SCAN", "program": "dft", "energy_above_hull_meV_per_atom": 52}, "notes_on_the_results": {"notes": ["By their coarse meshes of k-points, the list's energies can be several meV off.", "The polarisation is averaged over about 0.1 eV, and is negative since it favours the minority spin.", "The crystal lies 52 meV per atom above another structure of this formula, one from Alexandria in space group Pm-3n.", "This is the lowest state found from nine collinear starts. The list's distances and energies, per Fe, are from rougher runs with fewer k-points, on the structure relaxed from parallel spins. With the two compared states relaxed and with the full k-points, the best other state lies 118 meV per Fe higher. The list leaves out further states, from +191 up."]}}